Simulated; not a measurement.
{"fragment": "O", "formula": "O", "covered_by": "hfac*, 3 in the cell, or 1.6 a nm²", "abbreviations": {"hfac": "hexafluoroacetylacetonate, C5HO2F6"}, "face": "Ir(211)", "about": "Part of a network of reactions for the thermal atomic layer deposition of Ir on itself. The slab was cut from the crystal at rev-vdW-DF2's lattice (a = 3.859 Å), and is 8.5 Å thick, with its lowest 50% of atoms held. It has (111) terraces three atoms wide, between (100) steps. In rev-vdW-DF2's tests of this slab with Cl, CO and an adatom, a finer k-mesh than the energies' moved an energy of adsorption by up to 0.008 eV (0.4%), a wider cell (where the site was the same) by 0.009 eV (0.5%), and more held layers by 0.02 eV (1.2%), where the percentages are of those energies' mean size.", "method": "Plane-wave PAW DFT in our DFT code. rev-vdW-DF2 made the structures and vibrations, from starts that learned potentials proposed, and r²SCAN+rVV10, optB88-vdW and RPBE are single points on those structures. optB88-vdW is close kin to rev-vdW-DF2, so their agreement shows little. RPBE has no dispersion, so it binds large fragments too weakly, to the slab and to each other. A star marks what is adsorbed. Energies are electronic, with no zero-point energy unless they say so. PET-MAD ran with D3 dispersion. The slab is Ir120, with its lowest 60 atoms held, in a cell of 1.82 nm² by 27.5 Å, with a dipole correction. Its k-mesh is 2×2 shifted for structures and 2×2 shifted for energies, which are extrapolated from a Gaussian smearing of 0.2 eV. Each energy had a search for lower electronic states. rev-vdW-DF2's also tested for a magnet, and the other methods have spin only where it found one. In a bond or a structure the slab's atoms are marked (s) and the layer's (l), and z is from the slab's highest atom under the layer alone. Atoms count as bonded within 1.22 times the sum of their covalent radii plus 0.1 Å, and hollows of different stacking aren't told apart. Wavenumbers are with the slab held still, so by the reduced mass the stretch of a bond to one of its atoms is too low, by up to about half where that atom is much the lighter. The layer is held still too, so the stretch of a heavy atom's bond to one of its light atoms can be several times too low. The layer's copies are spectators, and whatever the equation names is added to them. Every structure has that same count, which stay whole on the slab but are arranged anew, and its energy is taken against the layer alone, as its own search arranged it, which needn't be the lowest way. What is added can squeeze the spectators into the rest of a small cell, which can cost more than on a wide face at this coverage. Only a metal atom that is added, bare or in a complex, may bond to spectators, and not if one of its ligands is their like. Any other bond to one counts as another species, and so as another step. Whether such a layer would form, or last at a process's temperature, isn't tested here.", "the_layer_alone_in_rev-vdW-DF2": {"copies_by_their_bonds": {"C to 1 Ir (×2); O to 1 Ir (×2)": 2, "C to 1 Ir (×2); O to 1 Ir": 1}}, "known_errors": ["Against 9 binding energies of H, O and small molecules on Ru, Rh and Ir, derived from measurements, the mean absolute error was 0.33 eV (29% of the mean size) in rev-vdW-DF2, 0.49 (43%) in r²SCAN+rVV10, 0.33 (29%) in optB88-vdW and 0.29 (25%) in RPBE. In rev-vdW-DF2, all of them were too strong. RPBE's error is mostly that of NH₃ and two alkanes, which it binds too weakly or not at all. In rev-vdW-DF2, 7 differences between them of over 0.2 eV (0.61 on average) were 25% off, and 100% had the right sign. So rev-vdW-DF2 missed our pass mark (0.2 eV and 25%, with differences under 50% off and 85% right in sign). Trends between faces are barely tested. No measured case had a halogen, a precursor or a large ligand, or was on Mo or a compound.", "That check is of clean faces. Among spectators only two values were checked, water's binding among O on Ru and CO's barrier to burning among O on Rh (with 0.44 of a layer, against the measured 0.5), and the mean absolute error was 0.18 eV (20% of the mean size) in rev-vdW-DF2, 0.33 (37%) in r²SCAN+rVV10, 0.18 (21%) in optB88-vdW and 0.27 (30%) in RPBE. These are too few for a pass.", "A lower arrangement may exist. A fragment that is no step's reactant has seldom had such a start.", "Of 161 random states and tops on covered faces, a search twice as long from another seed found one lower by over 0.1 eV for 29 (18%), by 1.12 eV at most, and only a higher one for 25. It found one for 1 of the 2 that had none.", "In 14 random cases with no spin in the narrower cells, VASP's r²SCAN+rVV10 gave the saddles' heights over their two ends within 0.008 eV of this program's on average (1.0% of their mean size), and 0.04 eV at worst."], "search": "The learned potential PET-MAD relaxed 66 starts, and then 32 changes to the lowest. Some were set aside, as it bonded to a spectator (4 starts); a spectator broke up (1 start). Another learned potential relaxed the lowest again. DFT relaxed 4 of the proposed structures.", "reaction": "H2O(g) → O* + H2(g)", "its_energy_eV": {"covered": {"rev-vdW-DF2": 0.02, "r²SCAN+rVV10": 0.05, "optB88-vdW": 0.03, "RPBE": 0.21, "range": "0.19 eV, of values near zero (0.03 eV without RPBE)", "signs": "too near zero to tell"}, "clean": {"rev-vdW-DF2": -0.2, "r²SCAN+rVV10": -0.23, "optB88-vdW": -0.26, "RPBE": 0.08}}, "rise_from_the_clean_face_eV": {"rev-vdW-DF2": 0.22, "r²SCAN+rVV10": 0.27, "optB88-vdW": 0.28, "RPBE": 0.13, "range": "0.15 eV, 67% of their mean size (0.06 eV without RPBE)", "signs": "agree"}, "in_rev-vdW-DF2": {"bonded": "O to 2 Ir", "bonded_on_the_clean_face": "O to 2 Ir", "bonds_to_the_slab_Å": {"O1–Ir(s)": [1.91, 1.92]}, "bader_charge_e": -0.73, "work_function_eV": {"the_layer_alone": 5.92, "with_it": 5.88}, "wavenumbers_cm-1": "155 423 564", "to_the_nearest_spectators_Å": ["O1–F(l) 3.55", "O1–O(l) 4.47", "O1–F(l) 4.99"], "structure_Å": "O1 0.00 0.00 1.28; Ir(s) -0.55 1.31 -0.01; Ir(s) 0.02 -1.42 0.00; F(l) 3.12 1.19 2.48; O(l) -1.39 4.19 1.99; F(l) -3.29 -3.68 2.01"}, "notes": ["Some of the clean face's values are from a cell of another width."], "run_times": ["a search for a fragment's layers with the learned potential PET-MAD (218 atoms): 7,757 s on 16 vCPUs (AMD EPYC).", "anneals by molecular dynamics, and relaxations with a learned potential, and not DFT (162 atoms): 133 s on one shared H100.", "relaxations with a learned potential, and not DFT, 2 runs (162 to 163 atoms): 1 to 2 s each on one shared H100.", "rev-vdW-DF2 relaxation of a slab in our DFT code, 8 runs (162 to 163 atoms): 395 to 1,501 s each on 16 vCPUs (AMD EPYC, Intel Xeon).", "rev-vdW-DF2 single point on a slab in our DFT code, with a search for lower electronic states, 4 runs (162 to 163 atoms): 148 to 1,115 s each on 16 vCPUs (AMD EPYC, Intel Xeon).", "a search for a fragment's poses with the learned potential PET-MAD (121 atoms): 61 s on 16 vCPUs (AMD EPYC).", "a search for a fragment's poses among spectators with the learned potential PET-MAD (163 atoms): 726 s on 16 vCPUs (Intel Xeon).", "r²SCAN+rVV10 single point on a slab in our DFT code, with a search for lower electronic states, 2 runs (162 to 163 atoms): 319 to 350 s each on 16 vCPUs (AMD EPYC).", "optB88-vdW single point on a slab in our DFT code, with a search for lower electronic states, 2 runs (162 to 163 atoms): 113 to 185 s each on 16 vCPUs (AMD EPYC, Intel Xeon).", "RPBE single point on a slab in our DFT code, with a search for lower electronic states, 2 runs (162 to 163 atoms): 130 to 245 s each on 16 vCPUs (AMD EPYC, Intel Xeon).", "rev-vdW-DF2 force constants of an adsorbate by finite differences in our DFT code (163 atoms): 483 s on 16 vCPUs (Intel Xeon)."]}